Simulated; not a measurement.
{"property": "XPS core-level shifts at a defect", "host": "monoclinic ZrO₂", "formula": "ZrO2", "space_group": "P2_1/c", "defect": "Mg on a site of Zr next to N on a site of O", "symbol": "Mg_Zr–N_O(+3)", "charge": 3, "series": ["Core-level shifts of Mg in monoclinic ZrO₂", "Core-level shifts of the host's atoms around a guest on a site of Zr next to N on a site of O in monoclinic ZrO₂"], "method": "Every value is calculated by DFT, and not measured, in the plane-wave PAW program VASP 6.6.1. The cell has 144 sites, on a lattice from r²SCAN in our DFT code, with one mean-value k-point, a cutoff of 410 eV and the PAW files Mg_GW, N, O and Zr_sv. The start is the lowest state of this charge in an earlier search of many sites, shapes and spins, in r²SCAN and HSE06. Its relaxation is in the meta-GGA r²SCAN, as a closed shell. That state's bonds, charges and core levels are used to choose at most three atoms, within 5.5 Å of the defect. On that structure, r²SCAN, the screened hybrid HSE06 and the GGA PBEsol give each one's binding energy as the difference of two total energies (ΔSCF), without and with a whole core hole. Its electron leaves the cell, the valence electrons relax, and the atoms and the other core electrons are held. The hole has no spin, and there is no spin–orbit coupling. Such an energy holds a constant of the PAW file, so only its shift is given, from a reference in the same supercell. Our own code aligns each cell with the perfect one by its far atoms' core levels, and takes out the potential of a charged defect's images, as Kumagai and Oba's point charges (Phys. Rev. B 89, 195205) in the crystal's calculated static permittivity. Bader charges are from critic2, with the smooth valence density summed in the whole density's basins, so they can differ from all-electron ones. The warm-ups start from neutral atoms' density, which in a charged cell draws a harmless warning from VASP's mixer (BRMIX).", "definitions": "A positive shift is to a higher binding energy. It's that between two peaks of one sample, with one Fermi level, in the limit of few defects. A defect that moves the Fermi level also moves all the peaks together, which isn't counted. A charged defect's own potential is counted, with no screening by free carriers or by a nearby defect of the other sign. The initial-state part is from the Kohn–Sham core level in the ground state, and the screening part is the rest, which is negative where the electrons screen the hole better than at the reference. The final state is the one that an SCF with a closed shell reached, and there are no satellites, widths or intensities. Few atoms lie beside a dilute defect, so a shift doesn't show that its peak could be seen. A small v is a vacancy.", "lab_check": "This method missed its lab check, whose mark was a mean miss of 25%. On 36 shifts of a host's atom with one or two known bonds changed, r²SCAN's mean miss was 0.63 eV, or 56% of the measured shifts' mean size (59% in HSE06 and 52% in PBEsol). Of the 34 that were measured at 0.3 eV or more, it gave 33 the right sign and 1 almost no shift, but it gave the smaller shift of Si–H in silicon the wrong sign. All are lines of O, C, Si, Ge or As, so no metal's line was checked, and none was measured at a lone defect in a bulk crystal. They are of the same bond at a surface, at an interface or in a film, where its strain, screening and charge differ. Our shift was too large in 13 of the 14 where our defect was charged (mostly O–H), and too small in 15 of the 22 where it was neutral. On 6 shifts between two forms of a guest, mostly in heavily doped or implanted samples, r²SCAN's mean miss was 2.55 eV (89%), with every sign right. Most of that miss is from two shifts in SiO₂ between forms of opposite charge, which it made about 2.5 times too large.", "known_error": "In our tests in r²SCAN, a cell about twice as large moved 35 shifts at 16 charged defects by a mean 0.02 eV (1.5% of their mean size) and at most 0.08, and 12 shifts at 6 neutral ones by a mean 0.04 eV (6%) and at most 0.15, at a deep defect in silicon. A cutoff of 600 eV with harder PAW files for the light elements moved 20 shifts by a mean 0.01 eV (0.7%). Like atoms' core levels in the perfect cells differ by up to 0.04 eV, and mostly by under 0.01, so a shift of under 0.1 eV means little. Searching 61 defects again, with three times the random moves, found a lower state at 7 of their 183 stable charges (4%).", "notes": ["In our test on one pair of gas molecules, the frozen core of this PAW file for Mg made the Mg 2p shift 13% larger than all-electron ΔSCF's in PySCF."], "lines": [{"line": "Mg 2p", "atom": "Mg1", "which": "the defect's own Mg", "neighbours_in_r²SCAN": "6 O at 1.96 to 2.24 Å", "Bader_charge_in_r²SCAN_e": 1.68, "against": "the line of Mg_Zr(-2) in the same crystal", "shift_eV": {"r²SCAN": 1.03, "HSE06": 1.12, "PBEsol": 0.98}, "agreement_between_methods": "The three methods agree on the sign. They span 0.14 eV, or 13% of their mean size.", "parts_in_r²SCAN_eV": {"initial_state": 1.15, "screening": -0.12}, "alignment_and_images_included_in_r²SCAN_eV": 0.81, "reference_sites_in_r²SCAN": [{"neighbours": "7 O at 2.02 to 2.52 Å", "Bader_charge_e": 1.71}]}, {"line": "N 1s", "atom": "N2", "which": "the defect's own N", "neighbours_in_r²SCAN": "2 O at 1.28 Å and 2 Zr at 2.84 to 2.91 Å", "Bader_charge_in_r²SCAN_e": 0.55, "against": "the line of N_O(-1) in the same crystal", "no_value": {"r²SCAN": "With the core hole, the far atoms feel about half of the usual charge or less, by a rough test of ours. So unless a filled defect level is only polarised, the valence band may have given the defect much of an electron, leaving a hole spread over the cell, whose energy this cell can't give."}}, {"line": "O 1s", "atom": "O3", "which": "the O whose bonds the defect changes most, or one of several such, which is on or near a site of its own, 1.3 Å from the nearest part of the defect", "neighbours_in_r²SCAN": "1 N at 1.28 Å, 1 Mg at 2.24 Å and 2 Zr at 2.44 to 2.59 Å", "Bader_charge_in_r²SCAN_e": -0.74, "against": "the line of O on the same kind of site in the perfect crystal", "note": "With the hole the lowest empty level lies only 0.05 eV in r²SCAN and 0.05 eV in PBEsol above the highest filled one, at this k-point, and the far atoms feel only part of the charge that they do of a hole in the perfect crystal (70% in r²SCAN and 69% in PBEsol). So some charge may have fallen towards that hole, or another final state may lie close by, and this shift is less sure.", "shift_eV": {"r²SCAN": 4.45, "HSE06": 4.9, "PBEsol": 4.17}, "shift_from_the_mean_line_of_all_its_sites_eV": {"r²SCAN": 4.23, "HSE06": 4.65, "PBEsol": 3.95}, "agreement_between_methods": "The three methods agree on the sign. They span 0.73 eV, or 16% of their mean size.", "parts_in_r²SCAN_eV": {"initial_state": 4.47, "screening": -0.02}, "alignment_and_images_included_in_r²SCAN_eV": 0.39, "reference_sites_in_r²SCAN": [{"share": 0.5, "neighbours": "4 Zr at 2.15 to 2.27 Å", "Bader_charge_e": -1.36, "shift_from_the_mean_eV": 0.22}, {"is_this_atom's": true, "share": 0.5, "neighbours": "3 Zr at 2.05 to 2.16 Å", "Bader_charge_e": -1.3, "shift_from_the_mean_eV": -0.22}]}], "structure_in_r²SCAN": {"shape": "One Mg lies 0.60 Å from a 7-fold site of Zr, with 6 O at 1.96 to 2.24 Å. One N lies between the sites, with 2 O at 1.28 Å and 2 Zr at 2.84 to 2.91 Å. A 3-fold site of O is empty, 2.52 Å from the Mg and 2.86 Å from the N. Those two atoms are 2.56 Å apart. The empty site of O is of kind 2 of 2, which has 3 Zr at 2.05 to 2.16 Å in the perfect crystal.", "largest_force_eV_per_Å": 0.03, "triplet_above_the_closed_shell_at_this_structure_and_k_point_eV": 1.8, "nearest_and_most_shifted_atoms": {"columns": "atom, x, y and z (Å from the defect's middle), Bader charge (e), and initial-state shift (eV; Mg 2p, N 1s, O 1s and Zr 3d) from its own site in the perfect crystal, or for one of the defect's own atoms from its reference", "rows": ["Mg1 1.273 0.333 0.479 +1.68 +1.15", "N2 -1.215 0.140 1.030 +0.55 +8.88", "O3 -0.526 -0.928 0.932 -0.74 +4.47", "O4 -0.815 1.020 0.184 -0.76 +4.42", "O5 2.088 -0.973 -0.727 -1.43 +0.41", "O6 1.429 1.721 1.861 -1.38 +0.06", "O7 1.842 1.777 -0.824 -1.38 +0.14", "O8 1.806 -0.905 2.050 -1.38 +0.31", "Zr9 1.280 -2.130 -2.306 +2.63 +0.50", "Zr10 -1.997 0.679 -1.941 +2.59 +0.90", "O11 0.267 -1.100 -3.863 -1.32 +0.63", "O12 -2.793 -0.920 -0.581 -1.36 +0.75", "O13 -3.357 -0.934 2.067 -1.35 +0.41", "O14 -1.456 2.151 2.718 -1.28 +0.42", "O15 -0.563 1.959 -2.440 -1.30 +0.84", "O16 -0.595 -2.968 -2.426 -1.31 +0.51", "Zr17 -2.291 2.952 0.923 +2.66 +0.76", "O18 -3.235 1.795 -0.764 -1.34 +0.95", "O19 -2.981 1.704 -3.433 -1.33 +0.86", "O20 2.238 -3.538 -3.455 -1.33 +0.75"]}, "references": {"Mg_Zr(-2)": "One Mg lies on a 7-fold site of Zr, with 7 O at 2.02 to 2.52 Å.", "N_O(-1)": "One N lies on a 4-fold site of O, with 4 Zr at 2.11 to 2.19 Å and 4 O at 2.59 to 2.72 Å. The site of O that holds N is of kind 1 of 2, which has 4 Zr at 2.15 to 2.27 Å in the perfect crystal."}, "primitive_cell_Å": ["5.1534 0.0000 -0.0098", "0.0000 5.2249 0.0000", "-0.8617 0.0000 5.2606"], "supercell_matrix": [[-1, -2, -1], [1, -2, 1], [-2, 1, 1]], "nearest_image_Å": 12.5}, "run_times": ["r²SCAN relaxation in VASP, with core levels and a triplet's single point, 3 runs (144 atoms): 619 to 1,405 s each on 16 vCPUs (AMD EPYC, Intel Xeon).", "r²SCAN relaxation of the perfect cell in VASP, with core levels and Bader charges (144 atoms): 405 s on 16 vCPUs (AMD EPYC).", "r²SCAN single point in VASP, and its Bader charges in critic2, 4 runs (144 atoms): 195 to 400 s each on 16 vCPUs (AMD EPYC, Intel Xeon).", "r²SCAN single points without a core hole and with each, in VASP, from a semilocal warm-up, 4 runs (144 atoms): 358 to 962 s each on 16 vCPUs (AMD EPYC, Intel Xeon).", "HSE06 single point without a core hole, in VASP, from a semilocal warm-up, 3 runs (144 atoms): 838 to 1,351 s each on 16 vCPUs (AMD EPYC, Intel Xeon).", "HSE06 single point with a core hole, in VASP, from a semilocal warm-up, 5 runs (144 atoms): 1,145 to 3,199 s each on 16 vCPUs (AMD EPYC, Intel Xeon).", "PBEsol single points without a core hole and with each, in VASP, from a semilocal warm-up, 3 runs (144 atoms): 213 to 1,401 s each on 16 vCPUs (AMD EPYC, Intel Xeon).", "PBEsol single point without a core hole, in VASP, from a semilocal warm-up (144 atoms): 140 s on 16 vCPUs (AMD EPYC)."]}